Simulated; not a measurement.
{"formula": "AgGaGeS4", "space_group": "I-4", "property": "point defect", "of": {"defect": "Ag vacancy"}, "method": {"name": "HSE06 supercell at one k-point, with the atoms held where r²SCAN left them after a search in PBEsol, and corrected for its size", "program": "VASP 6.6.1, with our DFT code for the band gap and the permittivities, and pydefect 0.10.1 for the correction", "known_error": "This sort of defect wasn't checked systematically, but donors' levels deeper than 0.1 eV were 0.3 eV from measured ones on average, and anion vacancies' 0.5 eV; it binds localised holes less deeply than our study in r²SCAN, by up to 2 eV in the widest gaps."}, "notes": ["Charges from +1 to −1 were calculated, in a supercell of 56 atoms whose images lie 11.5 Å apart. There, at one mean-value k-point, away from Γ, VASP relaxed eight defect structures with PBEsol, and then, with r²SCAN, the best at each charge that the defect held. A relaxation stops, often at its first step in the second functional, once it is predicted to gain under 4 meV more in the first or 8 meV in the second, and that gain is counted. One that runs out of steps may have up to 50 meV left. The size correction (after Kumagai and Oba) uses a static permittivity of 8.4 to 8.8 by axis.", "Only the nearest neighbours are listed, so longer bonds may be left out.", "The remaining notes are on the crystal's structure and ground state.", "r²SCAN puts Cu's and Ag's filled d levels too high, so such a compound's gap is typically 0.6 to 1.1 eV too narrow, and can close."], "caution": "Some of these results are doubtful; see the notes after them.", "structure": {"cell": {"a": 5.737, "c": 9.675}, "sites": [["Ag", "2a", 0, 0, 0], ["Ga", "2b", 0, 0, 0.5], ["Ge", "2c", 0, 0.5, 0.25], ["S", "8g", 0.2187, 0.2435, 0.3646]], "relaxed_in": "r²SCAN", "starting_structure": "a calculated one from the Alexandria database"}, "values": {"host_band_gap_eV": 3.07, "stable_charges": null, "transition_levels": [{"charges": "+1/0", "above_valence_band_eV": null, "below_conduction_band_eV": null}, {"charges": "0/-1", "above_valence_band_eV": null, "below_conduction_band_eV": null}]}, "ground_state": {"method": "r²SCAN", "program": "our DFT code", "energy_above_hull_meV_per_atom": 0, "magnetic_order": "none"}, "notes_on_the_results": {"notes": ["VASP then ran HSE06 on three of the defect's structures and on the perfect cell, with the atoms held. Those are the states that were stable in r²SCAN or might become so, and the hybrid hasn't tested any other charge. The valence-band top is the perfect cell's highest level, moved by r²SCAN's step from its k-point to the true top, and the gap of 3.1 eV is HSE06's by our DFT code.", "As the Fermi level rises through the gap, the defect's charge seems to go from +1 to 0, then −1. (+1/0) isn't settled: at a charge of 0, the study in r²SCAN, with self-interaction taken out, traps its hole, and the hybrid binds it less than that study does, and by under 0.6 eV if at all, on a structure from that study. The charge of +1 may not be stable at all, since the state at a charge of 0 may lie lower. (0/−1) isn't settled: at a charge of 0, the study in r²SCAN, with self-interaction taken out, traps its hole, and the hybrid binds it less than that study does, and by under 0.6 eV if at all, on a structure from that study. Whatever that state's energy, the charges +1 and −1 cross 0.22 eV above the valence-band top and 2.85 eV below the conduction-band bottom, so the acceptor level is at least that deep.", "Counting from the valence-band top, the study from r²SCAN's energies, in the same gap, has (0/−1) at 0.47 eV. That study's energy at a charge of 0 isn't plain r²SCAN's, whose self-interaction tends to spread a carrier. The trapped hole's energy is taken from its orbital, as calculated in the same structure without that carrier.", "At a charge of −1, its 4 nearest S (at first 2.55 Å away) move about 0.15 Å inwards. At a charge of +1, one S atom nearby moves 1.1 Å, and then has 1 S at 2.09 Å and 1 Ga at 2.34 Å, while one other S atom moves 0.9 Å.", "With self-interaction taken out, the study in r²SCAN traps a hole 0.47 eV from the valence-band top, at a charge of 0. Methods can differ by half an eV or more on such a carrier, even on one structure.", "These further numbers aren't settled. A state at a charge of 0 isn't counted, since a carrier is bound less than in r²SCAN with its self-interaction taken out. If it is counted, then by HSE06's own states, at +1, 0 and −1, (+1/0) lies 0.18 eV above the valence-band top, and (0/−1) lies 0.25 eV above the valence-band top. The energy of so spread a hole depends on the cell. At its one k-point, the perfect crystal's highest filled level lies 0.04 eV below the valence-band top, and the hole gains up to 0.10 eV by exchange with itself.", "No starting structure put a second hole into the first one's distortion, so a state with two may lie lower than any here, which would deepen its level or add one.", "The study in r²SCAN has these doubts, which the hybrid hasn't tested. With the Fermi level at the valence-band top, Ga on Ag's site and a distant vacancy of Ga together cost 0.9 eV less, so there this vacancy may turn into such a pair.", "HSE06 often makes so wide a gap too narrow, by a few tenths of an eV or, in the widest, by over 2 eV, so levels may lie further from one edge or both than is given, and one just inside the true gap may be missed.", "The remaining notes are on the crystal's structure and ground state.", "Learned potentials relaxed some other structures of this formula and put them higher, and DFT didn't calculate them, so one may still be lower."]}, "run_times": {"this_property": ["Our DFT code, r²SCAN single point (7 atoms, 4×4×4 k-mesh): 5 s on 4 vCPUs (AMD EPYC).", "Our DFT code, HSE06 single point with band energies (7 atoms, 4×4×4 k-mesh, bands at 3 k-points): 47 s on 16 vCPUs (AMD EPYC).", "Our DFT code, r²SCAN single point with band energies (7 atoms, 5×5×5 k-mesh, bands at 4 k-points): 8 s on 4 vCPUs (AMD EPYC).", "Our DFT code, r²SCAN DFPT Γ-point phonons, permittivity and Born charges with their ground state (7 atoms, 5×5×5 k-mesh, further k-points of its own for the field's response): 24 s on 16 vCPUs (AMD EPYC).", "pydefect, finite-size charge corrections, 13 runs: 2 to 4 s each on 4 vCPUs, summing to 31 s.", "Its runs, timed or not, include those on the perfect crystal, and the semilocal search for the defect's structures."]}}